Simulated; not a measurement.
{"material": "amorphous Si₃₈H₃₅C₂₇ at 2.136 g/cm³", "nominal_atomic_percent": {"C": 27.0, "H": 35.0, "Si": 38.0}, "how_its_cells_were_made": "Learned potentials (NEPs) cooled 6 melts of about 132 atoms (starting temperature 3200 to 3700 K) at 7.1 to 32 K/ps, at the stated density. Of several coolings of each, the amorphous one of lowest energy was annealed by the learned potential PET-MAD. The amorphous ones were 1 from NEP89 and 5 from the NEP fitted to PBEsol. VASP, in r²SCAN+rVV10 without spin, then relaxed each glass's atoms at 0 K. Springs hindered gas molecules from forming while it was hot. The density is an input. So fast a quench leaves far more dangling bonds than a real film has, and the composition may really crystallise or unmix.", "caution": "Some of these results are doubtful; see the notes after them.", "cell": "Number 3 of 6. One cell's values scatter about the glass's.", "atoms_in_the_cell": {"C": 36, "H": 46, "Si": 50}, "structure": {"method": "A learned potential's quench, last relaxed in r²SCAN+rVV10 by our DFT code.", "cubic_cell_side_angstrom": 11.354, "positions_angstrom": {"C": [[0.57, 3.23, 11.19], [10.4, 4.22, 7.14], [7.69, 2.93, 8.12], [5.38, 6.21, 0.41], [8.4, 10.07, 9.97], [3.49, 7.57, 5.37], [8.43, 7.27, 0.05], [2.13, 8.43, 8.16], [6.42, 0.75, 6.14], [9.67, 3.12, 1.7], [7.42, 9.39, 7.52], [3.98, 2.02, 7.59], [5.87, 0.42, 9.17], [3.24, 0.46, 4.87], [1.4, 0.25, 7.72], [10.61, 9.95, 7.66], [7.86, 1.7, 11.02], [1.41, 6.95, 3.23], [9.66, 1.34, 6.37], [10.35, 0.29, 0.46], [3.24, 1.91, 10.16], [9.16, 7.23, 8.22], [5.73, 3.59, 9.88], [7.35, 4.4, 1.05], [5.98, 7.27, 6.27], [5.26, 8.87, 9.8], [11.25, 5.81, 0.71], [6.8, 6.25, 9.03], [1.45, 9.69, 5.49], [9.37, 4.48, 10.08], [5.81, 9.91, 4.56], [6.54, 10.12, 1.08], [4.21, 10.18, 7.08], [0.54, 5.68, 8.83], [0.16, 7.29, 6.11], [10.24, 1.48, 9.2]], "H": [[2.15, 2.34, 3.18], [0.39, 7.89, 10.15], [6.06, 1.7, 1.85], [6.26, 5.82, 3.93], [10.32, 3.33, 4.41], [4.54, 4.96, 5.39], [2.73, 5.96, 1.13], [3.1, 10.41, 9.53], [5.68, 8.09, 2.62], [4.76, 3.44, 1.06], [1.27, 0.69, 10.44], [1.89, 10.45, 2.6], [5.48, 1.14, 3.48], [5.61, 4.48, 7.28], [0.68, 0.45, 4.14], [7.32, 6.75, 2.43], [3.28, 4.33, 8.83], [8.56, 4.97, 3.48], [8.04, 0.64, 2.1], [9.77, 0.81, 3.27], [0.83, 3.98, 2.61], [3.76, 5.89, 7.47], [0.41, 1.59, 2.26], [8.19, 7.24, 4.54], [3.86, 2.52, 6.63], [10.53, 9.99, 2.64], [8.27, 3.2, 5.59], [7.89, 8.95, 3.12], [7.67, 5.26, 5.79], [10.48, 5.58, 4.15], [1.73, 7.99, 0.75], [1.37, 2.94, 8.29], [3.32, 9.03, 3.14], [1.52, 2.54, 5.47], [1.84, 4.56, 6.57], [7.46, 2.83, 3.45], [0.8, 10.05, 10.0], [10.06, 9.42, 4.9], [3.73, 3.19, 4.74], [4.15, 6.43, 9.36], [4.25, 4.97, 2.55], [2.51, 6.82, 10.38], [3.02, 4.35, 11.26], [3.87, 9.12, 0.88], [8.46, 10.47, 5.15], [2.7, 2.5, 1.42]], "Si": [[9.47, 3.24, 8.62], [8.53, 6.29, 9.78], [7.9, 1.86, 6.58], [7.06, 6.4, 5.03], [9.1, 0.46, 10.43], [4.93, 9.83, 0.09], [2.4, 3.0, 0.06], [7.26, 7.47, 7.64], [3.74, 9.35, 8.69], [4.69, 0.7, 10.73], [0.04, 1.45, 10.7], [10.59, 6.24, 7.49], [11.06, 9.21, 5.97], [4.43, 6.2, 6.19], [8.18, 9.23, 0.3], [6.69, 10.07, 9.13], [6.54, 4.46, 8.45], [1.79, 10.82, 4.03], [8.2, 3.82, 2.62], [3.07, 7.62, 3.55], [10.3, 1.36, 2.0], [1.47, 7.18, 9.4], [4.14, 6.28, 1.83], [6.47, 9.33, 2.86], [2.57, 10.91, 6.39], [6.92, 0.76, 1.08], [2.46, 1.45, 8.55], [1.27, 6.78, 1.45], [8.62, 3.4, 0.15], [0.09, 6.67, 4.35], [0.86, 4.29, 7.65], [10.29, 9.78, 1.18], [10.73, 0.53, 7.61], [7.18, 10.37, 5.88], [4.9, 8.82, 5.77], [6.77, 2.03, 9.58], [5.68, 4.28, 0.27], [7.2, 6.26, 1.05], [5.15, 0.32, 4.66], [11.26, 4.03, 1.45], [5.36, 6.96, 10.03], [9.92, 3.02, 5.8], [9.11, 9.19, 8.4], [4.15, 3.15, 9.1], [1.94, 8.07, 6.28], [0.94, 9.93, 8.54], [5.14, 0.52, 7.49], [9.97, 7.29, 1.26], [11.18, 4.87, 10.42], [2.65, 2.19, 4.55]]}}, "density": {"method": "It's an input.", "g_per_cm3": 2.14}, "pressure": {"method": "The static pressure at that density, in r²SCAN+rVV10 by our DFT code.", "known_error": "It was within 1.5 GPa of VASP's in 19 films. It depends on the quench, and isn't a prediction of a deposited film's stress.", "gpa": -2.5}, "thermal_conductivity": {"method": "Calculated by the harmonic theory of Allen and Feldman, in r²SCAN+rVV10 without spin, by our plane-wave PAW DFT code. That relaxed the cell's atoms again at its volume, to 0.003 eV/Å, and found its force constants by perturbation theory, at 500 eV and the k-point (¼, ¼, ¼). They were interpolated to 4×4×4 wavevectors, with the long-ranged forces of the Born charges. A mode's diffusivity sums its couplings to the others by the heat flux, and we gave that sum's delta function a Gaussian's standard deviation of 1.6 meV, which is four spacings of the lower half of the modes. The modes have Bose–Einstein statistics, and the structure is frozen at every temperature. Anharmonicity, the long free paths of sound waves, any electrons' heat and a film's interfaces are left out.", "known_error": "It failed its check, and can read far too low. For 17 films of silicon nitride, silicon and carbon at room temperature, it gave a median 0.7 of the measured value, and 0.4 to 1.0 for eight in ten. It told them apart no better than one constant does. Hydrogenated silicon came out at a third of the measured value, and a bulk diamond-like carbon at under a tenth. Three carbon films read 0.8 to 1.5 at room temperature, and 0.4 to 0.9 at 100 K.", "cautions": ["Some of these results are doubtful; see the notes after them."], "at_300_k_w_per_m_k": 0.766, "along_x_y_and_z_at_300_k_w_per_m_k": [0.815, 0.894, 0.588], "by_temperature_w_per_m_k": {"100 K": 0.328, "150 K": 0.488, "200 K": 0.606, "250 K": 0.697, "300 K": 0.766, "400 K": 0.86, "500 K": 0.916, "600 K": 0.952}, "notes_on_the_results": {"cautions": ["In this cell, halving or doubling the Gaussian changes the value at 100 K by 12%."]}}, "dielectric_response": {"method": "Perturbation theory in r²SCAN+rVV10 by our DFT code, on a shifted 2×2×2 mesh, with the ions' part from the harmonic modes at Γ. One soft mode can dominate that part in a cell.", "known_error": "These weren't checked against measurements, and defect levels in a quenched cell's gap can inflate them. In 16 cells the electronic constant was a median 7% above that of a method in VASP, and the static one 11%.", "electronic_dielectric_constant": 6.21, "static_dielectric_constant": 10.6, "mean_born_charges_e": {"C": -2.47, "H": -0.53, "Si": 2.27}}, "notes_on_the_results": {"caution": ["Some or all of this glass's cells have partly unmixed, into domains about as wide as a cell. So the values can depend on the cell's size, and needn't be a uniform glass's."]}, "run_times": ["r²SCAN+rVV10 relaxation, perturbation theory with a field and Allen–Feldman sums in our DFT code (132 atoms): 902 s on 16 vCPUs (AMD EPYC)."]}